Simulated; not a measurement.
{"formula": "Y3Rh2Sn7", "space_group": "Cmmm", "property": "orbital make-up of the electronic states", "method": {"name": "r²SCAN, with Löwdin's projections of the states", "program": "our DFT code", "known_error": "In our tests on 61 crystals, our DFT code and VASP agreed within 0.05 eV on a centre and 1 point on a share nine times in ten, but another choice of orbitals often changes a share by 10 to 60% of itself, and typically moves a centre by 0.1 eV, or by 0.3 for an early metal's d and 0.7 for a metal's p."}, "notes": ["Our DFT code projects the states on free atoms' orbitals, made orthogonal by Löwdin's method, and our own script averages over energy, so counts and shares are approximate.", "A shell's centre is the mean energy of the middle 80% of its filled states, over all its element's atoms, and its marks are the means around their 10% and 90% points. Its count includes its share of the bonds, so a formally empty shell has one too.", "Energies are from the Fermi level, and states are counted down to −12 eV, or −17 for Y 4d, Sn 5s and Sn 5p. A shell may have gaps between its marks, so its centre is a mean and needn't be a level. Weight in a distant band can pull a mark far out, and the centre too.", "Densities of states are of both spins, and are converged to about 5%, except beside narrow peaks and in dips. Those at the Fermi level are averaged over about 0.1 eV, so beside a steep edge they take in its tail.", "The rest of the states lies in shells that aren't named, such as most elements' outer s, or in no orbital, as between the atoms. Most metals' empty p shells aren't projected on, so their neighbours' counts and shares take in part of that weight.", "The d shell of Y is wide enough to take in part of the neighbours' states, so its weight in the filled states and at the Fermi level can be too high.", "These states are calculated without spin–orbit coupling, which would split Sn 5p."], "structure": {"cell": {"a": 4.649, "b": 27.768, "c": 4.484}, "sites": [["Y", "2a", 0, 0, 0], ["Y", "4j", 0, 0.3184, 0.5], ["Rh", "4i", 0, 0.1302, 0], ["Sn", "2c", 0.5, 0, 0.5], ["Sn", "4i", 0, 0.2211, 0], ["Sn", "4i", 0, 0.4117, 0], ["Sn", "4j", 0, 0.0851, 0.5]], "relaxed_in": "r²SCAN", "starting_structure": "a calculated one from the Alexandria database"}, "values": {"filled_shells": {"Y 4d": {"electrons_per_atom": 2.1, "centre_eV": -2.37, "lower_mark_eV": -7.2, "upper_mark_eV": -0.3}, "Rh 4d": {"electrons_per_atom": 8.5, "centre_eV": -2.87, "lower_mark_eV": -4.6, "upper_mark_eV": -1.2}, "Sn 5s": {"electrons_per_atom": 1.4, "centre_eV": -7.71, "lower_mark_eV": -10.0, "upper_mark_eV": -3.0}, "Sn 5p": {"electrons_per_atom": 2.7, "centre_eV": -3.23, "lower_mark_eV": -7.2, "upper_mark_eV": -0.8}}, "states_at_the_fermi_level_per_eV_per_atom": 0.47, "mean_states_per_eV_per_atom_in_ranges_from_the_fermi_level": {"−1.5 to 0 eV": 0.52, "−0.3 to 0 eV": 0.51, "0 to 0.3 eV": 0.44, "0 to 1.5 eV": 0.4}, "shares_at_the_fermi_level_percent": {"Sn 5p": 37, "Y 4d": 34, "Rh 4d": 17, "Sn 5s": 8, "the rest": 5}, "states_at_the_fermi_level_per_eV_per_atom_of_its_element": {"Y 4d": 0.65, "Rh 4d": 0.47, "Sn 5s": 0.062, "Sn 5p": 0.3}}, "ground_state": {"method": "r²SCAN", "program": "our DFT code", "energy_above_hull_meV_per_atom": 87, "magnetic_order": "none"}, "notes_on_the_results": {"notes": ["Within 1.5 eV of the Fermi level the density of states, per eV and atom and averaged over about 0.1 eV, is highest (0.79) at the upper end of that range. Within 1.5 eV of the Fermi level it is lowest (0.28) at +0.75 eV."]}, "run_times": {"this_property": ["Our DFT code, r²SCAN single point with density of states (12 atoms, 8×8×8 k-mesh, 2,940-point k-mesh for the density of states): 2.4 min on 16 vCPUs (Intel Xeon)."]}}